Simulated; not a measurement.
{"material": "amorphous SiO₂/largely crystalline HfO₂ with an oxide layer of 50% Mg and 50% W, at 3.6×10¹⁴ cations/cm²", "family": "thinner and thicker dipole layers between amorphous silica and largely crystalline hafnia", "design": {"dopant": "Mg", "codopant": "W", "share": 50, "cations": 4}, "added_cations_1e14_per_cm2": {"Mg": 1.81, "W": 1.81}, "method": "Learned potentials made this structure. NEP89 quenched the two films, and PET-MAD relaxed them, and then, with every mass set to 25 u, melted the middle of the stack at 5000 K, held it at 3200 K for 4.5 ps, cooled it to 1400 K in 9 ps and then to 100 K, and relaxed it. r²SCAN at 500 eV (PAW, Γ point, dipole correction) then relaxed it for up to 12 steps, towards 0.12 eV/Å. Atoms tagged 0 stayed where the potentials put them, and those tagged 2 moved as one body. The undoped stacks' and crystalline oxides' values were calculated beforehand in the DFT code, with the same PAW files. A threshold shift is the vacuum step of a blank, which is the same stack with a layer of HfO₂, less this stack's. The blank's layer has as many cations as this one. What HSE06 adds to the blank is taken from a blank with eight. No cell was tested for whether bonds still join the silica to the hafnia.", "check_against_measurements": "At this dose the method failed its check. With La, Al and Y, mean shifts from the blank were 0.165 V off, where predicting no shift gives 0.166, though the three came out in the measured order. From the stack with no layer, which wasn't the check's zero, they were 0.05 V off. The measured values were interpolated or scaled from other doses, and the other elements and quantities are unchecked at this one. Measured with Mg alone, in other stacks: −0.2 V (Ritzenthaler et al., ICICDT 2015) and −0.5 V (Sato et al., VLSI Symposium 2008), both at unknown doses. No measured shift was compared for W.", "limits": "There is no silicon channel, gate metal or fixed charge, and the layer was put at the interface by hand. The potentials have no explicit long-range electrostatics. PET-MAD's energies favour large dipoles more than r²SCAN's do, so it probably exaggerates differences between layers. The slab's free faces can set its gap. The melt's height is fixed by an assumed volume for each oxide, which the added thickness mostly repeats.", "note": "This is one small glass. Its step scatters from glass to glass by 0.6 to 1.2 V, depending on the layer, so only the mean of many is a prediction. A state's shares are as the DFT code divides it among the atoms, and another division would give other shares.", "zero_of_the_shifts": "The blank only adds HfO₂ to HfO₂, which should shift nothing, yet its vacuum step lies 0.21 ± 0.05 V from that of the stack with no layer, for an unknown cause. So the zero of these shifts is unsure by about that much, and those from the blank were mostly more negative than the measured ones.", "threshold_shift_of_all_cells_V": {"mean": -0.209, "standard_error": 0.069, "cells": 128, "mean_from_the_stack_with_no_layer": 0.004}, "r2SCAN": {"vacuum_step_hafnia_less_silica_eV": -0.692, "slab_gap_eV": 2.706, "highest_filled_state_shares": {"O": 0.95, "Si": 0.0, "Hf": 0.05, "Mg": 0.0, "W": 0.0}, "lowest_empty_state_shares": {"O": 0.39, "Si": 0.0, "Hf": 0.05, "Mg": 0.0, "W": 0.56}, "threshold_shift_V": -0.946, "largest_force_left_eV_per_angstrom": 0.084, "dopants": {"Mg": {"effective_coordination_number": 3.61, "oxygen_bond_angstrom": 1.978, "share_of_its_oxygens_on_Si": 0.5, "share_of_its_oxygens_on_Hf": 0.75}, "W": {"effective_coordination_number": 4.58, "oxygen_bond_angstrom": 1.844, "share_of_its_oxygens_on_Si": 0.0, "share_of_its_oxygens_on_Hf": 0.89}}, "Si_O_Si_bridges": 42, "oxygens_on_one_Si": 12, "O_O_bonds": 0}, "HSE06_on_that_structure": {"vacuum_step_hafnia_less_silica_eV": -0.774, "slab_gap_eV": 3.749}, "structure_from_the_learned_potentials": {"cell_angstrom": [10.5, 10.5, 28.0], "elements": "O O Si O Si O Si O O O O Si O Si O O Si O O O O O O Si O O O O Si O O O Si Si Si O O Si O O Si O Si O O Si Si O O Si O Si Si O Si Si O O O O O O O O O O O Si O O Si Si O O Hf Hf O O O Hf Hf O O O O Hf Hf O Hf O Hf Hf O O O O O O O Hf Hf O O O O O O O O O Hf Hf O O O Hf Hf O O Hf O Hf O O O O Hf O Hf Hf O Hf Hf O O O O O Hf O Hf O O O O O O O O Mg O Mg W O W O", "tags": "000011001110110101010000001100001000010110110011101011110100011001001010111221221112122122212111212211112111122112121222212221112221122212121221111111111111", "positions_angstrom": [[2.664, 7.051, 7.474], [5.564, 3.476, 7.945], [6.219, 0.589, 6.975], [2.446, 10.055, 8.885], [5.499, 3.413, 11.732], [8.052, 0.131, 10.454], [6.163, 3.412, 6.445], [1.375, 8.033, 5.441], [2.905, 7.634, 12.232], [7.22, 7.11, 10.428], [4.568, 9.751, 12.546], [8.824, 4.387, 7.263], [6.946, 4.206, 11.903], [4.612, 0.621, 11.616], [7.292, 1.156, 8.087], [1.658, 3.328, 12.644], [5.41, 6.345, 5.951], [3.752, 6.936, 9.909], [6.736, 7.254, 5.642], [10.5, 10.105, 9.82], [0.376, 8.959, 7.692], [8.032, 5.595, 7.943], [9.531, 3.603, 8.503], [0.558, 3.048, 8.525], [3.46, 4.846, 8.524], [6.916, 9.828, 6.241], [3.027, 0.956, 11.463], [5.483, 0.414, 10.224], [0.179, 8.973, 6.094], [4.008, 6.889, 5.257], [3.392, 2.081, 8.545], [5.607, 4.732, 5.627], [0.91, 4.118, 11.407], [7.649, 8.38, 6.433], [3.836, 6.4, 8.401], [9.908, 4.815, 6.122], [5.872, 1.86, 5.978], [9.48, 10.219, 11.042], [5.21, 6.528, 7.55], [1.391, 7.934, 10.04], [3.36, 8.859, 13.19], [7.77, 8.082, 8.043], [8.649, 7.262, 11.349], [9.434, 6.657, 9.949], [9.162, 8.438, 5.795], [3.307, 0.58, 7.923], [8.067, 6.858, 9.025], [9.198, 8.742, 11.702], [4.569, 4.258, 12.793], [0.934, 4.253, 6.017], [1.89, 3.206, 15.741], [4.21, 3.451, 8.809], [6.942, 1.047, 9.735], [2.021, 9.757, 13.497], [1.094, 9.214, 9.106], [3.636, 6.969, 15.627], [0.987, 2.714, 5.395], [4.629, 3.535, 10.361], [1.383, 4.032, 7.546], [1.86, 5.415, 5.383], [4.829, 0.07, 7.671], [1.063, 3.179, 10.042], [7.071, 2.538, 10.201], [2.594, 0.757, 6.468], [7.766, 3.491, 6.463], [5.403, 1.874, 12.318], [0.278, 0.039, 5.588], [2.464, 6.873, 5.854], [1.656, 5.554, 11.161], [0.528, 1.597, 7.777], [2.411, 6.983, 10.855], [1.073, 1.298, 6.247], [10.079, 4.511, 14.41], [10.013, 3.65, 19.074], [6.706, 3.726, 16.001], [2.482, 8.873, 22.322], [1.012, 8.876, 20.929], [7.137, 1.993, 17.374], [8.983, 8.884, 20.721], [2.484, 1.871, 22.321], [9.168, 8.775, 18.506], [9.889, 9.553, 16.809], [7.197, 4.933, 17.683], [1.337, 0.124, 22.743], [3.8, 8.243, 14.624], [2.484, 5.369, 22.319], [10.4, 3.622, 21.206], [8.551, 7.165, 16.921], [7.737, 5.375, 22.306], [3.782, 7.122, 22.692], [5.146, 7.124, 21.216], [2.915, 6.726, 18.794], [3.78, 0.122, 22.697], [10.128, 2.237, 17.004], [2.828, 7.467, 16.988], [2.691, 2.233, 17.807], [8.983, 1.874, 20.724], [7.911, 2.87, 14.65], [1.015, 5.372, 20.923], [5.144, 0.123, 21.219], [1.115, 3.667, 17.57], [7.616, 5.376, 15.023], [2.407, 4.989, 18.294], [10.413, 7.172, 19.051], [3.729, 8.877, 20.736], [5.104, 6.488, 16.128], [0.184, 7.781, 14.826], [10.33, 5.235, 17.008], [3.085, 1.756, 14.269], [6.259, 8.875, 20.923], [5.148, 3.622, 21.216], [8.357, 4.477, 13.32], [0.267, 0.909, 14.493], [6.261, 1.872, 20.929], [8.658, 6.429, 12.71], [10.402, 7.124, 21.205], [9.619, 6.254, 15.391], [9.034, 7.127, 22.674], [6.591, 0.121, 22.741], [7.736, 8.875, 22.308], [8.987, 5.376, 20.721], [6.427, 6.956, 17.536], [1.336, 3.624, 22.743], [9.032, 0.126, 22.684], [3.733, 1.87, 20.735], [7.788, 10.44, 18.568], [1.533, 1.154, 12.785], [4.89, 0.919, 16.402], [7.738, 1.872, 22.312], [10.398, 0.126, 21.209], [3.781, 3.619, 22.692], [0.653, 9.657, 15.344], [9.077, 1.652, 18.555], [6.261, 5.375, 20.922], [6.592, 3.627, 22.737], [1.339, 7.121, 22.737], [4.889, 6.945, 18.929], [9.031, 3.625, 22.677], [8.997, 5.644, 18.58], [3.733, 5.37, 20.736], [3.257, 3.959, 14.166], [1.015, 1.875, 20.927], [6.593, 7.125, 22.736], [7.718, 7.245, 19.129], [4.751, 3.454, 15.598], [5.122, 0.206, 19.004], [9.787, 4.117, 11.652], [10.233, 0.788, 11.976], [10.206, 0.121, 19.124], [8.357, 3.839, 10.347], [6.261, 9.052, 17.029], [9.922, 2.56, 15.089], [6.163, 0.247, 17.632], [2.292, 0.081, 16.263], [3.162, 1.624, 16.167], [2.876, 5.757, 14.881]]}, "structure_after_r2SCAN": {"cell_angstrom": [10.5, 10.5, 28.0], "elements": "O O Si O Si O Si O O O O Si O Si O O Si O O O O O O Si O O O O Si O O O Si Si Si O O Si O O Si O Si O O Si Si O O Si O Si Si O Si Si O O O O O O O O O O O Si O O Si Si O O Hf Hf O O O Hf Hf O O O O Hf Hf O Hf O Hf Hf O O O O O O O Hf Hf O O O O O O O O O Hf Hf O O O Hf Hf O O Hf O Hf O O O O Hf O Hf Hf O Hf Hf O O O O O Hf O Hf O O O O O O O O Mg O Mg W O W O", "tags": "000011001110110101010000001100001000010110110011101011110100011001001010111221221112122122212111212211112111122112121222212221112221122212121221111111111111", "positions_angstrom": [[2.664, 7.051, 7.474], [5.564, 3.476, 7.945], [6.219, 0.589, 6.975], [2.446, 10.055, 8.885], [5.581, 3.501, 11.686], [8.126, 0.388, 10.531], [6.163, 3.412, 6.445], [1.375, 8.033, 5.441], [2.96, 7.77, 12.222], [7.258, 7.114, 10.421], [4.68, 9.852, 12.477], [8.824, 4.387, 7.263], [7.035, 4.285, 11.883], [4.708, 0.735, 11.59], [7.292, 1.156, 8.087], [1.717, 3.475, 12.611], [5.41, 6.345, 5.951], [3.763, 6.992, 9.889], [6.736, 7.254, 5.642], [10.479, 10.19, 9.761], [0.376, 8.959, 7.692], [8.032, 5.595, 7.943], [9.531, 3.603, 8.503], [0.558, 3.048, 8.525], [3.46, 4.846, 8.524], [6.916, 9.828, 6.241], [3.134, 1.102, 11.436], [5.543, 0.508, 10.193], [0.179, 8.973, 6.094], [4.008, 6.889, 5.257], [3.392, 2.081, 8.545], [5.607, 4.732, 5.627], [0.952, 4.228, 11.378], [7.649, 8.38, 6.433], [3.836, 6.4, 8.401], [9.908, 4.815, 6.122], [5.872, 1.86, 5.978], [9.537, 10.343, 11.038], [5.21, 6.528, 7.55], [1.384, 8.018, 10.078], [3.474, 8.995, 13.159], [7.77, 8.082, 8.043], [8.695, 7.364, 11.303], [9.483, 6.746, 9.906], [9.162, 8.438, 5.795], [3.307, 0.58, 7.923], [8.093, 6.864, 9.013], [9.189, 8.862, 11.63], [4.663, 4.384, 12.729], [0.934, 4.253, 6.017], [1.986, 3.483, 15.678], [4.21, 3.451, 8.809], [6.979, 1.168, 9.722], [2.181, 9.951, 13.488], [1.074, 9.258, 9.104], [3.818, 7.179, 15.618], [0.987, 2.714, 5.395], [4.635, 3.57, 10.358], [1.383, 4.032, 7.546], [1.86, 5.415, 5.383], [4.829, 0.07, 7.671], [1.076, 3.241, 10.037], [7.046, 2.694, 10.094], [2.594, 0.757, 6.468], [7.766, 3.491, 6.463], [5.523, 1.969, 12.296], [0.278, 0.039, 5.588], [2.464, 6.873, 5.854], [1.698, 5.66, 11.149], [0.528, 1.597, 7.777], [2.447, 7.09, 10.86], [1.073, 1.298, 6.247], [10.149, 4.753, 14.387], [10.208, 4.202, 19.029], [6.757, 4.16, 16.027], [2.668, 9.472, 22.279], [1.198, 9.475, 20.886], [7.203, 2.48, 17.38], [9.169, 9.483, 20.679], [2.67, 2.47, 22.279], [9.359, 9.304, 18.498], [10.114, 9.906, 16.786], [7.38, 5.362, 17.699], [1.523, 0.723, 22.7], [3.982, 8.422, 14.58], [2.669, 5.968, 22.277], [10.586, 4.221, 21.164], [8.691, 7.502, 16.813], [7.923, 5.974, 22.263], [3.967, 7.721, 22.649], [5.332, 7.723, 21.174], [3.083, 7.044, 18.797], [3.966, 0.721, 22.654], [10.202, 2.709, 16.992], [2.996, 7.706, 16.949], [2.778, 2.555, 17.756], [9.169, 2.473, 20.681], [7.945, 3.176, 14.724], [1.201, 5.971, 20.88], [5.33, 0.722, 21.176], [1.262, 4.071, 17.498], [7.691, 5.692, 14.957], [2.622, 5.297, 18.288], [10.61, 7.7, 19.005], [3.915, 9.476, 20.693], [5.288, 6.7, 16.138], [0.294, 8.087, 14.735], [10.549, 5.684, 16.926], [3.193, 1.995, 14.237], [6.445, 9.474, 20.88], [5.333, 4.222, 21.173], [8.421, 4.664, 13.332], [0.409, 1.168, 14.486], [6.447, 2.471, 20.887], [8.764, 6.588, 12.69], [10.588, 7.723, 21.162], [9.713, 6.576, 15.29], [9.22, 7.726, 22.632], [6.776, 0.72, 22.698], [7.922, 9.474, 22.265], [9.173, 5.974, 20.678], [6.587, 7.404, 17.514], [1.522, 4.223, 22.7], [9.218, 0.725, 22.642], [3.919, 2.469, 20.693], [7.963, 10.931, 18.461], [1.659, 1.335, 12.762], [5.032, 1.272, 16.332], [7.924, 2.471, 22.269], [10.584, 0.725, 21.166], [3.967, 4.218, 22.649], [0.84, 9.918, 15.306], [9.155, 2.193, 18.552], [6.447, 5.974, 20.879], [6.778, 4.226, 22.694], [1.525, 7.72, 22.695], [5.047, 7.438, 18.896], [9.217, 4.224, 22.634], [9.208, 6.148, 18.493], [3.919, 5.968, 20.693], [3.352, 4.195, 14.119], [1.201, 2.474, 20.884], [6.778, 7.724, 22.693], [7.919, 7.785, 19.037], [4.804, 3.759, 15.579], [5.295, 0.722, 18.977], [9.838, 4.24, 11.642], [10.376, 0.846, 11.969], [10.339, 0.701, 19.078], [8.412, 3.892, 10.373], [6.406, 9.471, 17.018], [10.019, 2.819, 15.077], [6.302, 0.692, 17.581], [2.468, 0.348, 16.251], [3.275, 1.927, 16.135], [3.042, 5.993, 14.85]]}, "run_times": ["melt and quench of 2 cells with the learned potential PET-MAD, 64 runs (156 atoms): 2,168 to 6,032 s each on 4 vCPUs (AMD EPYC, Intel Xeon).", "r²SCAN relaxation, 128 runs (156 atoms): 76 to 901 s each on 16 vCPUs (AMD EPYC, Intel Xeon).", "HSE06 single point, 4 runs (156 atoms): 387 to 695 s each on 16 vCPUs (AMD EPYC)."]}